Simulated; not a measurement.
{"formula": "Zr3SnO8", "space_group": "I-42m", "property": "pair of antisites", "of": {"defect": "Sn and Zr on each other's sites", "charge": 0}, "method": {"name": "r²SCAN supercell, relaxed in a fixed cell", "program": "dft", "known_error": "It wasn't checked against measurement; in our tests larger cells changed it by up to 0.52 eV, and may change it by more where the two atoms aren't neighbours or leave their sites."}, "notes": ["Two nearby atoms of unlike elements, from among Sn and Zr, were exchanged in a supercell of 96 atoms that repeats every 10.2 Å, and all atoms were relaxed in the fixed cell.", "Only the neutral defect was calculated, though in a crystal with a gap a charged one may cost less.", "An element's sites are numbered in the order in which the structure lists them.", "The values leave out spin–orbit coupling.", "The remaining notes are on the crystal's structure and ground state.", "The gap in r²SCAN is typically 20 to 30% too narrow, by our tests."], "caution": "Some of these results are doubtful; see the notes after them.", "values": {"energy_to_exchange_two_nearby_atoms_eV": 0.12}, "structure": {"cell": {"a": 5.094, "c": 10.541}, "sites": [["Zr", "2a", 0, 0, 0], ["Zr", "4d", 0, 0.5, 0.25], ["Sn", "2b", 0, 0, 0.5], ["O", "8i", 0.2197, 0.2197, 0.1557], ["O", "8i", 0.2358, 0.2358, 0.4041]], "relaxed_in": "r²SCAN", "starting_structure": "a calculated one from the Alexandria database"}, "ground_state": {"method": "r²SCAN", "program": "dft", "energy_above_hull_meV_per_atom": 54, "magnetic_order": "none"}, "notes_on_the_results": {"notes": ["Another defect let the crystal relax to a form that is 2 meV per atom lower, so the crystal is unstable at 0 K.", "The cheapest pair is Sn–Zr2 (3.67 Å), whose exchange takes 0.12 eV.", "The mean distance to the atoms that were nearest to each site goes from 1.98 to 2.02 Å with Zr on Sn's site (4 O) and from 2.07 to 2.00 Å with Sn on Zr2's site (4 O). The distances that shorten by 0.4 Å or more, to under 3.6 Å, are 1 O–O from 4.04 to 3.44 Å and 1 O–O from 4.04 to 3.59 Å.", "The crystal's gap in r²SCAN is 4.46 eV, and the swap leaves no level deep in it, and no free electrons or holes.", "The swap is set against the supercell relaxed without it, which lies 0.12 eV under the undistorted crystal. A learned potential (PET-OMat) finds the crystal itself ready to distort, as DFT does, so DFT started from the undistorted crystal. Other minima weren't looked for, and one may be lower. Also relaxed: Sn–Zr1 (3.60 Å), 0.05 eV higher."]}, "run_times": {"this_property": ["The learned potential PET-OMat, relaxations of a supercell with an antisite pair (96 atoms, 2 defect positions): 52 s on 16 vCPUs (AMD EPYC).", "r²SCAN relaxation in a fixed cell, 3 runs (96 atoms, 9 k-points): from 26 s (6 steps) to 2.2 min (8 steps) on 16 vCPUs, summing to 4.5 min.", "r²SCAN single point, 7 runs (96 atoms): from 22 s (16 k-points) to 96 s (9 k-points, spin-polarised) on 16 vCPUs, summing to 7.4 min.", "r²SCAN single point, 2 runs (12 atoms): 7 s (72 k-points) and 9 s (128 k-points) on 4 vCPUs (Intel Xeon).", "Together these used 3.4 vCPU-hours.", "Its runs, timed or not, include those on the perfect crystal."]}}